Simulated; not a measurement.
{"formula": "Ba3Sc2Bi4", "space_group": "C2/m", "property": "lattice thermal conductivity", "of": {"temperature_K": 300}, "method": {"name": "the phonons' Boltzmann equation with three-phonon, four-phonon and isotope scattering but none by electrons, and wave-like tunnelling between branches, on forces from r²SCAN+rVV10", "program": "The DFT code, phono3py 4.13 and FourPhonon 1.3, with our own scripts for the force constants", "known_error": "In our test on six metals, against the lattice's part in published calculations that have the electrons' scattering, three came within 15% and three were about 2 to 4 times too high, and four carbides and nitrides that we checked for their high values were 4 to 9 times too high."}, "notes": ["The crystal is taken as perfectly ordered, and any mixing of its elements on one kind of site, as in a solid solution, would usually lower the conductivity, and greatly if their masses differ widely.", "The conductivity is a mean over directions, for the perfect lattice as it is at 0 K, whether or not that survives to this temperature.", "The force constants were fitted to the forces in 158 randomly displaced supercells, without the long-range forces of Born charges, which need a gap.", "The strongest bonds set the cubic forces' share, which says little of a loosely held atom.", "The carriers' medians are weighted by the heat that each mode carries, and that of the free path needn't be the product of the other two. These medians follow whichever modes still carry the heat, so more scattering can raise them.", "The carriers' speed along a direction is only its part that way, and the figures that name no direction are of the mean.", "Branches are counted from the lowest at each wavevector.", "The phonons' mesh has 1,350 wavevectors, and a listed mode's share of the heat is that of all its equivalent wavevectors together. The modes nearest Γ also stand for the longer waves that the mesh misses, so their shares, and those of the lowest frequencies, depend on the mesh.", "Tunnelling between branches is in the conductivity, and is left out of the shares of the heat and of the medians.", "An element's sites are numbered in the order in which the structure lists them.", "The heat capacity and the diffusivity too are the vibrations' alone.", "The supercells' electrons are smeared by 0.2 eV, which weakens any anomaly that comes from the Fermi surface.", "Wavevectors q are in the reciprocal axes of the conventional cell.", "The vibrations are calculated without spin–orbit coupling, which can shift them with such heavy atoms."], "caution": "The crystal's structure or ground state is in some doubt; see the notes after the results.", "structure": {"cell": {"a": 18.274, "b": 4.812, "c": 8.53, "beta": 111.4}, "sites": [["Ba", "2a", 0, 0, 0], ["Ba", "4i", 0.1249, 0, 0.5463], ["Sc", "4i", 0.3258, 0, 0.0173], ["Bi", "4i", 0.217, 0, 0.2052], ["Bi", "4i", 0.4772, 0, 0.2719]], "relaxed_in": "r²SCAN+rVV10", "starting_structure": "a calculated one from the Alexandria database"}, "values": {"conductivity_W_per_m_K": 1.0, "conductivity_by_axis_W_per_m_K": {"a": 0.81, "b": 1.6, "c": 0.74}, "principal_conductivities_W_per_m_K": [0.73, 0.86, 1.6], "isotopically_pure_conductivity_W_per_m_K": 1.1, "conductivity_in_100_nm_grains_W_per_m_K": 0.84, "conductivity_by_axis_within_one_100_nm_grain_W_per_m_K": {"a": 0.63, "b": 1.3, "c": 0.57}, "frequency_below_which_heat_is_carried_in_100_nm_grains_cm-1": {"50%": 39, "90%": 173}, "percent_of_heat_by_the_lowest_three_branches_in_100_nm_grains": 51, "lattice_thermal_diffusivity_mm2_per_s": 1.0, "isochoric_heat_capacity_MJ_per_m3_K": 1.04, "heat_carriers": {"median_free_path_nm": 13, "median_speed_km_per_s": 1.2, "median_lifetime_ps": 11, "percent_of_heat_capacity_that_carries_half_the_heat": 2.9}, "heat_carriers_along_the_best_direction": {"median_speed_km_per_s": 0.91, "median_lifetime_ps": 10, "percent_of_heat_capacity_that_carries_half_the_heat": 3.2}, "heat_carriers_along_the_worst_direction": {"median_speed_km_per_s": 0.82, "median_lifetime_ps": 12, "percent_of_heat_capacity_that_carries_half_the_heat": 1.0}, "frequency_below_which_heat_is_carried_cm-1": {"50%": 32, "90%": 91}, "percent_of_heat_by_frequency_cm-1": {"0 to 20": 29, "20 to 40": 31, "40 to 60": 21, "60 to 80": 8, "80 to 100": 1, "100 to 120": 0, "120 to 140": 0, "140 to 160": 0, "160 to 180": 3, "180 to 200": 4, "over 200": 3}, "percent_of_heat_by_branch": {"1": 21, "2": 19, "3": 19, "4": 6, "5": 4, "6": 4, "7 to 27": 26}, "modes_that_carry_the_most_heat": [{"branch": 3, "at": "q = (0, 1/15, 0)", "equivalent_wavevectors": 2, "frequency_cm-1": 13, "speed_km_per_s": 2.8, "lifetime_ps": 85, "percent_of_heat": 2.4}, {"branch": 1, "at": "q = (0, 1/15, 1/9)", "equivalent_wavevectors": 4, "frequency_cm-1": 9, "speed_km_per_s": 1.3, "lifetime_ps": 160, "percent_of_heat": 1.7}, {"branch": 3, "at": "q = (0, 0, 1/9)", "equivalent_wavevectors": 2, "frequency_cm-1": 12, "speed_km_per_s": 2.6, "lifetime_ps": 65, "percent_of_heat": 1.5}, {"branch": 1, "at": "q = (1/5, 0, −1/9)", "equivalent_wavevectors": 2, "frequency_cm-1": 8, "speed_km_per_s": 1.5, "lifetime_ps": 160, "percent_of_heat": 1.3}, {"branch": 3, "at": "q = (1/5, 1/15, 0)", "equivalent_wavevectors": 4, "frequency_cm-1": 18, "speed_km_per_s": 2.8, "lifetime_ps": 25, "percent_of_heat": 1.1}, {"branch": 3, "at": "q = (1/5, 0, 0)", "equivalent_wavevectors": 2, "frequency_cm-1": 11, "speed_km_per_s": 2.9, "lifetime_ps": 42, "percent_of_heat": 0.9}, {"branch": 3, "at": "q = (1/5, 1/15, −1/9)", "equivalent_wavevectors": 4, "frequency_cm-1": 18, "speed_km_per_s": 2.7, "lifetime_ps": 23, "percent_of_heat": 0.9}, {"branch": 2, "at": "q = (0, 1/15, 0)", "equivalent_wavevectors": 2, "frequency_cm-1": 8, "speed_km_per_s": 1.7, "lifetime_ps": 83, "percent_of_heat": 0.9}], "heat_capacity_weighted_anharmonic_linewidth_percent_of_frequency": 1.4, "cubic_forces_at_classical_thermal_displacements_percent_of_harmonic": 22, "four_phonon_percent_of_heat_carrying_phonons_scattering": 11, "tunnelling_percent_of_conductivity": 5}, "ground_state": {"method": "r²SCAN+rVV10", "program": "dft", "energy_above_hull_meV_per_atom": 67, "magnetic_order": "none"}, "notes_on_the_results": {"notes": ["The direction of the lowest principal value lies 15° from c.", "In r²SCAN+rVV10 the crystal has no gap, or one of under 0.1 eV. Heat that electrons carry, which is most of a good metal's, is left out, and so is their scattering of phonons. In our test, InAs, InSb and black phosphorus, whose calculated gaps are under 0.1 eV, came within 13% of their measured conductivities. Cu, TiC and θ-TaN came within 15% of the lattice's part in published calculations that have that scattering, but W was 4 times as high. Al was about 2 to 3.5 times as high as published even without it. TiN, HfN, TaC and NbC, which were checked for their high values, were 4 to 9 times as high as published lattice parts.", "The conductivity would be 14% higher without four-phonon scattering, and 1% lower in the relaxation-time approximation.", "Our own correction for the longest sound waves, which phono3py's mesh samples poorly, gives 8% of the conductivity.", "The grains' walls are taken to scatter every phonon. The conductivity in grains includes 0.05 W/(m K) of tunnelling, which was calculated again with the walls' scattering added to the modes' widths. The values by axis within one grain include tunnelling.", "Tunnelling isn't calculated again for the mean values without four-phonon scattering and with one isotope of each element, but is held at 0.05 W/(m K).", "By the fitted force constants, the lowest optical mode at Γ is 37 cm⁻¹, moving the atoms mostly along c, with 68% of its kinetic energy on Bi (46% on Bi1 and 22% on Bi2) and 25% on Ba (15% on Ba1); and the lowest mode of the waves that double the cell, at the zone-boundary point q = (1, 0, 0), is 23 cm⁻¹, moving the atoms mostly along c, with 57% of its kinetic energy on Bi (54% on Bi2) and 43% on Ba (23% on Ba2 and 19% on Ba1). Under 40 cm⁻¹ the fit can be off by tens of cm⁻¹, and can hide a weak instability. A mode can be low because its atoms are heavy, so these shares needn't show which atom is held most loosely.", "A separate calculation of its harmonic spectrum, by frozen waves, found no imaginary mode at its own wavevectors.", "The remaining notes are on the crystal's structure and ground state.", "The ground state's bands, in r²SCAN+rVV10, touch or overlap only slightly, and that functional can close a real gap.", "Spin–orbit coupling takes the ground state's density of states at the Fermi level from 0.19 to 0.26 per eV per atom."]}, "run_times": {"this_property": ["Drawing of randomly displaced supercells: 1 s on 4 vCPUs (Intel Xeon).", "r²SCAN+rVV10 single point, 162 runs: from 8 s (27 atoms, 15 k-points) to 2.5 min (45 atoms, 18 k-points) on 16 vCPUs, summing to 99 min.", "phono3py and FourPhonon, phonon Boltzmann transport with three-phonon scattering and randomly sampled four-phonon processes, after a fit of force constants to given forces (9 atoms, 1,350 three-phonon q-points): 8.5 min on 16 vCPUs (AMD EPYC).", "Together these used 29 vCPU-hours."]}}